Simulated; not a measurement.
{"formula": "SrSn3Se4", "space_group": "Pm", "property": "effective masses", "method": {"name": "r²SCAN+rVV10 without spin–orbit coupling or phonons, as the bare bands' conductivity masses, averaged over each edge's carriers at 300 K", "program": "The DFT code and BoltzTraP2 26.3.1", "known_error": "In our tests against HSE06 with spin–orbit coupling, r²SCAN's mean masses were 8% off for the electrons of 12 semiconductors and 13% off for the holes of nine, which were mostly too light."}, "notes": ["A carrier's mass is the harmonic mean over directions.", "The distance to the next band is the least at one k-point, among the states within 0.1 eV of the edge.", "Spin–orbit coupling on its heavy atoms can change the masses markedly.", "Coordinates of k are in the reciprocal axes of the conventional cell."], "caution": "The crystal's structure or ground state is in some doubt; see the notes after the results.", "structure": {"cell": {"a": 4.446, "b": 4.222, "c": 11.818, "beta": 91.96}, "sites": [["Sr", "1a", 0, 0, 0], ["Sn", "1a", 0.2247, 0, 0.5064], ["Sn", "1b", 0.5238, 0.5, 0.7308], ["Sn", "1b", 0.7349, 0.5, 0.2398], ["Se", "1a", 0.3324, 0, 0.2499], ["Se", "1a", 0.9318, 0, 0.7358], ["Se", "1b", 0.4928, 0.5, 0.9598], ["Se", "1b", 0.8277, 0.5, 0.4642]], "relaxed_in": "r²SCAN+rVV10", "starting_structure": "a calculated one from the Open Quantum Materials Database"}, "values": {"electron_mass_mₑ": 0.27, "electron_masses_by_direction_mₑ": {"along b": 0.22, "at 11° from the normal to the bc plane": 0.26, "at 11° from c": 0.35}, "electron_density_of_states_mass_mₑ": 0.44, "effective_density_of_conduction_states_at_300_K_per_cm3": 7.4e+18, "conduction_bottom_at": "near k = (0, 0.39, 0)", "distance_to_the_next_conduction_band_eV": 0.27, "hole_mass_mₑ": 0.27, "hole_masses_by_direction_mₑ": {"along b": 0.18, "at 3° from a": 0.19, "at 3° from the normal to the ab plane": 3.0}, "hole_density_of_states_mass_mₑ": 0.4, "effective_density_of_valence_states_at_300_K_per_cm3": 6.2e+18, "valence_top_at": "zone-boundary point k = (0.5, 0, 0)", "distance_to_the_next_valence_band_eV": 0.25}, "ground_state": {"method": "r²SCAN+rVV10", "program": "dft", "energy_above_hull_meV_per_atom": 31, "magnetic_order": "none"}, "notes_on_the_results": {"notes": ["The remaining notes are on the crystal's structure and ground state.", "At its size, the gap in r²SCAN+rVV10 is typically 20 to 40% too narrow, by our tests, and can be under half the real one."]}, "run_times": {"this_property": ["r²SCAN+rVV10 single point with band energies, 5 runs (8 atoms, 100 k-points): from 15 s (bands at 72 k-points) to 40 s (bands at 320 k-points) on 16 vCPUs (AMD EPYC), summing to 1.9 min.", "r²SCAN+rVV10 single point with band energies (8 atoms, 100 k-points, bands at 20 k-points): 22 s on 4 vCPUs (AMD EPYC).", "BoltzTraP2, band interpolation and Boltzmann transport (8 atoms, 5 bands, 571 irreducible k-points): 27 s on 4 vCPUs (AMD EPYC).", "Together these used 33 vCPU-minutes."]}}